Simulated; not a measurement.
{"formula": "AuIrS2", "space_group": "P2/c", "property": "Bader charges", "method": {"name": "r²SCAN, with Bader's analysis of the density", "program": "our DFT code", "known_error": "In our tests on over 100 crystals, our DFT code's and VASP's mean charges of an element differed by 0.01 e in the median, and by about 0.3 e at most, in perchlorates, where our DFT code's match a calculation with all the electrons."}, "notes": ["A Bader charge is not an oxidation state: in a salt it's usually smaller, and in an alloy it also counts how the atoms share the space.", "Our own script averages the atoms' charges, and gives any maximum of the density on a bond between two like atoms of a non-metal or metalloid to those atoms.", "The values leave out spin–orbit coupling."], "structure": {"cell": {"a": 6.782, "b": 3.582, "c": 6.216, "beta": 98.38}, "sites": [["Au", "2a", 0, 0, 0], ["Ir", "2f", 0.5, 0.2491, 0.25], ["S", "4g", 0.3253, 0.2342, 0.5539]], "relaxed_in": "r²SCAN", "starting_structure": "a calculated one from the Alexandria database"}, "values": {"mean_charges_e": {"Au": 0.17, "Ir": 0.61, "S": -0.39}, "mean_basin_volumes_Å3": {"Au": 24.6, "Ir": 15.6, "S": 17.3}}, "ground_state": {"method": "r²SCAN", "program": "our DFT code", "energy_above_hull_meV_per_atom": 73, "magnetic_order": "none"}, "notes_on_the_results": {"notes": ["The remaining notes are on the crystal's structure and ground state.", "The crystal lies 73 meV per atom above another structure of this formula, one from OQMD in space group R-3m.", "At its size, the gap in r²SCAN is typically 20 to 40% too narrow, by our tests, and can be under half the real one."]}, "run_times": {"this_property": ["Our DFT code, r²SCAN single point with Bader charges (8 atoms, 252 k-points): 38 s on 4 vCPUs (Intel Xeon)."]}}